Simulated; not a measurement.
{"formula": "ScMgAg4", "space_group": "Cmmm", "property": "Bader charges", "method": {"name": "r²SCAN, with Bader's analysis of the density", "program": "our DFT code", "known_error": "In our tests on over 100 crystals, our DFT code's and VASP's mean charges of an element differed by 0.01 e in the median, and by about 0.3 e at most, in perchlorates, where our DFT code's match a calculation with all the electrons."}, "notes": ["Sites are numbered by element in the order of the structure's list, and are given only where an element's atoms differ by 0.05 e or more.", "A Bader charge is not an oxidation state: in a salt it's usually smaller, and in an alloy it also counts how the atoms share the space.", "Our own script averages the atoms' charges, and gives any maximum of the density on a bond between two like atoms of a non-metal or metalloid to those atoms.", "Electrons between the atoms, as in an electride, count as an atom's unless the density has a maximum there."], "structure": {"cell": {"a": 4.918, "b": 9.015, "c": 4.915}, "sites": [["Sc", "2a", 0, 0, 0], ["Mg", "2c", 0.5, 0, 0.5], ["Ag", "4i", 0, 0.3349, 0], ["Ag", "4j", 0, 0.1681, 0.5]], "relaxed_in": "r²SCAN", "starting_structure": "a calculated one from the Alexandria database"}, "values": {"mean_charges_e": {"Sc": 1.57, "Mg": 1.57, "Ag": -0.78}, "charges_of_unlike_sites_e": {"Ag1": -0.82, "Ag2": -0.75}, "mean_basin_volumes_Å3": {"Sc": 11.4, "Mg": 6.2, "Ag": 22.8}}, "ground_state": {"method": "r²SCAN", "program": "our DFT code", "energy_above_hull_meV_per_atom": 26, "magnetic_order": "none"}, "run_times": {"this_property": ["Our DFT code, r²SCAN single point with Bader charges (6 atoms, 800 k-points): 24 s on 4 vCPUs (AMD EPYC)."]}}